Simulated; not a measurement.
{"material": "AlN with Lu on 33.3% of the cation sites, as a (0001) film at -1% biaxial strain", "wanted": "its permittivity, stiffness and piezoelectric constants", "series": ["AlN with 16 X on cation sites, in a cell of 48 formula units, as a film at -1% strain: the element X changes", "AlN with n Lu on cation sites, in a cell of 48 formula units, as a film at -1% strain: the number n changes", "AlN with 16 Lu on cation sites, in a cell of 48 formula units, as a film: the strain changes"], "method": "Plane-wave PAW DFT in our DFT code, at 0 K, in a neutral periodic cell of 48 formula units, Al32Lu16N48, with a smooth cutoff centred at 570 eV (510 in HSE06). Structures were searched with the learned potential PET-MAD, and relaxed on the forces of r²SCAN+rVV10. The cations are in one fixed quasi-random arrangement. The film is a bulk cell with no surfaces, whose plane is held at this strain from the same composition's stress-free wurtzite phase (positive is tensile). Its height is free. Values in r²SCAN, PBEsol and LDA are each relaxed again in that functional, on its own lattice. Gaps are between the last filled and the first empty level on four k-points that include Γ, after a search for lower electronic states, and HSE06's are on the r²SCAN+rVV10 structures. Optical permittivities and Born charges are by perturbation theory, on k-points that our DFT code refines. The ions' harmonic response, the stiffness and the Berry phases are by finite differences on the k-point (¼, ¼, ¼).", "definitions": "Permittivities are relative and at fixed strain, stiffnesses are at fixed field, and piezoelectric constants are the proper ones. All are those of one domain, with no part from moving walls, hopping defects or a change of phase. Axis 3 is c, from a cation to the anion that it bonds along c, and the tensors are averaged about it. d33f = e33/C33 and e31f = e31 − e33·C13/C33 are a clamped film's, kt² = e33²/(e33² + ε₀·ε33·C33), and the sound speed is the longitudinal one at open circuit. Stiffnesses are the slopes of the stress in the strained state, and C13 is that of σ3. The effective polar frequency is that at which one vibration with all the Born charges' strength would give the ions' part of the permittivity. The shifts are means along axis 3, for a field or a strain along it, and linearity is tested only there. Coordinations are Hoppe's effective ones.", "known_errors": ["Mean errors of r²SCAN+rVV10 against measurements at room temperature, with marks that were set beforehand: undoped wurtzites' stiffness, 5% on 15 values (mark 10%); undoped wurtzites' piezoelectric constants, 17% on 6 values (mark 20%); undoped wurtzites' static permittivity, 8% on 5 values (mark 15%); AlScN's stiffness, 5% on 14 values (mark 10%) and 8% on 6 changes with doping (mark 50%); AlScN's piezoelectric constants e, 10% on 11 values (mark 20%) and 22% on 2 changes with doping (mark 50%); AlScN's piezoelectric constants d, 13% on 7 values (mark 30%); d33 in wurtzite alloys other than AlScN, 57% on 4 values (mark 30%), which misses; their gain in d33, 37% on 6 changes with doping (mark 50%); AlN alloys' coupling, 36% on 7 values (mark 30%) and 65% on 2 changes with doping (mark 50%), which misses; AlN alloys' sound speed, 6% on 5 values (mark 7%) and 20% on 3 changes with doping (mark 50%); AlN alloys' static permittivity, 19% on 8 values (mark 20%); wurtzites' optical permittivity, 12% on 11 values (mark 10%) and 37% on 5 changes with doping (mark 50%), which misses.", "For AlN and its alloys alone, the sizes were off by these amounts: static permittivity −35 to +15% (9 values); constants e −13 to +24% (14 values); constants d −22 to +28% (9 values); coupling −4 to +94% (7 values); stiffness −16 to +14% (19 values); optical permittivity −6 to −3% (3 values).", "Most alloys' measured values are films' or resonators', and laboratories differ by up to about half, so that error may not all be the method's. Strained films, GaN's piezoelectric constants and hosts other than AlN, GaN and ZnO weren't checked against measurements.", "Against denser k-meshes, in three alloys, the semilocal permittivities, stiffnesses and e33 moved by 0.2% at most, and the shears' e by under 2%.", "In 8 polar cells VASP, along our DFT code's patterns of shifts, differed on average by 12.6% in the ions' part of ε33, 1.2% in e33 and 0.3% in C33.", "In 12 nitride alloys, the standard deviation between two or three quasi-random arrangements was 0 to 8% in e33, 1 to 12% in d33f and 0 to 5% in ε33."], "phases": {"wurtzite": {"static_permittivity_33": {"r²SCAN+rVV10": 11.57, "r²SCAN": 11.6, "PBEsol": 12.27, "LDA": 12.01}, "static_permittivity_11": {"r²SCAN+rVV10": 9.18, "r²SCAN": 9.2, "PBEsol": 9.72, "LDA": 9.54}, "optical_permittivity_33": {"r²SCAN+rVV10": 5.18, "r²SCAN": 5.15, "PBEsol": 5.68, "LDA": 5.62}, "optical_permittivity_11": {"r²SCAN+rVV10": 5.02, "r²SCAN": 4.99, "PBEsol": 5.48, "LDA": 5.44}, "e33_C_per_m2": {"r²SCAN+rVV10": 1.88, "r²SCAN": 1.81, "PBEsol": 1.94, "LDA": 2.03}, "e31_C_per_m2": {"r²SCAN+rVV10": -0.74, "r²SCAN": -0.72, "PBEsol": -0.74, "LDA": -0.76}, "e15_C_per_m2": {"r²SCAN+rVV10": -0.39, "r²SCAN": -0.37, "PBEsol": -0.39, "LDA": -0.4}, "d33f_pm_per_V": {"r²SCAN+rVV10": 7.56, "r²SCAN": 7.27, "PBEsol": 8.51, "LDA": 8.52}, "e31f_C_per_m2": {"r²SCAN+rVV10": -1.73, "r²SCAN": -1.65, "PBEsol": -1.83, "LDA": -1.92}, "thickness_coupling_kt2_percent": {"r²SCAN+rVV10": 12.2, "r²SCAN": 11.4, "PBEsol": 13.2, "LDA": 14.0}, "C33_GPa": {"r²SCAN+rVV10": 248, "r²SCAN": 249, "PBEsol": 228, "LDA": 238}, "C11_GPa": {"r²SCAN+rVV10": 291, "r²SCAN": 291, "PBEsol": 276, "LDA": 290}, "C12_GPa": {"r²SCAN+rVV10": 145, "r²SCAN": 142, "PBEsol": 141, "LDA": 150}, "C13_GPa": {"r²SCAN+rVV10": 131, "r²SCAN": 128, "PBEsol": 127, "LDA": 136}, "C44_GPa": {"r²SCAN+rVV10": 82, "r²SCAN": 82, "PBEsol": 77, "LDA": 80}, "sound_speed_along_c_km_per_s": {"r²SCAN+rVV10": 6.73, "r²SCAN": 6.72, "PBEsol": 6.5, "LDA": 6.58}, "gap_eV": {"r²SCAN+rVV10": 3.61, "r²SCAN": 3.63, "PBEsol": 3.07, "LDA": 3.2, "HSE06": 4.35}, "lattice_constants_A": {"r²SCAN+rVV10": [3.278, 5.167], "r²SCAN": [3.283, 5.18], "PBEsol": [3.284, 5.16], "LDA": [3.257, 5.113]}, "what_explains_them_in_r²SCAN+rVV10": {"c_over_a": 1.576, "mean_u": 0.3874, "least_and_most_buckling_of_a_column_A": [0.34, 0.73], "volume_per_cation_site_A3": 24.04, "density_g_per_cm3": 6.238, "by_element": {"Al": {"coordination": 4.0, "bond_A": 1.91, "bader_charge_e": 2.49, "born_charge_11_33_e": [2.62, 2.74], "shift_against_N_pm_per_MV_per_cm": 0.25, "shift_against_N_pm_per_percent_of_strain": 0.78}, "Lu": {"coordination": 4.0, "bond_A": 2.157, "bader_charge_e": 1.91, "born_charge_11_33_e": [2.86, 3.09], "shift_against_N_pm_per_MV_per_cm": 0.37, "shift_against_N_pm_per_percent_of_strain": 2.16}, "N": {"coordination": 3.6, "bond_A": 1.955, "bader_charge_e": -2.3, "born_charge_11_33_e": [-2.7, -2.85]}}, "mean_stress_in_the_plane_GPa": -2.8, "effective_polar_frequency_11_33_per_cm": [591, 502], "ions'_part_of_the_permittivity_33": {"linear": 6.39, "between fields of ±1 MV/cm": 6.38}, "with_the_ions_clamped": {"e33_C_per_m2": -0.55, "C33_GPa": 380}, "ions'_part_of_e33_C_per_m2": {"linear": 2.42, "between strains of ±0.5%": 2.42}}}}, "changes": {"from": "AlN with Lu on 33.3% of the cation sites, as a (0001) film at 0% biaxial strain", "the wurtzite phase's static permittivity along c": {"r²SCAN+rVV10": -0.56, "r²SCAN": -0.55, "PBEsol": -0.62, "LDA": -0.61, "methods_agree_on_the_sign": "yes"}, "the wurtzite phase's e33, in C/m²": {"r²SCAN+rVV10": -0.28, "r²SCAN": -0.28, "PBEsol": -0.31, "LDA": -0.32, "methods_agree_on_the_sign": "yes"}, "the wurtzite phase's d33 with its plane clamped, in pm/V": {"r²SCAN+rVV10": -1.9, "r²SCAN": -1.85, "PBEsol": -2.3, "LDA": -2.29, "methods_agree_on_the_sign": "yes"}, "the wurtzite phase's thickness coupling kt², in %": {"r²SCAN+rVV10": -3.8, "r²SCAN": -3.7, "PBEsol": -4.4, "LDA": -4.5, "methods_agree_on_the_sign": "yes"}, "the wurtzite phase's C33, in GPa": {"r²SCAN+rVV10": 20, "r²SCAN": 20, "PBEsol": 19, "LDA": 21, "methods_agree_on_the_sign": "yes"}}, "r²SCAN+rVV10_structure_of_the_wurtzite_phase": {"cell_A": [[9.835, 0.0, 0.0], [0.0, 11.356, 0.0], [0.0, 0.0, 10.333]], "fractional_positions": {"Al": "0.9988 0.0135 0.9972; 0.1662 0.2426 0.9994; 0.9968 0.1581 0.2481; 0.9922 0.0102 0.5034; 0.1487 0.2549 0.5020; 0.9931 0.1705 0.7504; 0.1605 0.4122 0.7516; 0.9908 0.6735 0.2632; 0.1544 0.9279 0.2602; 0.9880 0.4955 0.5135; 0.9918 0.6695 0.7433; 0.1569 0.9214 0.7501; 0.3320 0.1693 0.2639; 0.5090 0.4065 0.2594; 0.5143 0.2487 0.4937; 0.3382 0.4935 0.0088; 0.5032 0.7459 0.9957; 0.5150 0.9211 0.2614; 0.5174 0.7507 0.5071; 0.5086 0.9102 0.7421; 0.8316 0.2455 0.9930; 0.6736 0.1591 0.2619; 0.6782 0.9970 0.5028; 0.8331 0.2481 0.5064; 0.6758 0.1621 0.7414; 0.8303 0.4122 0.7468; 0.6571 0.4978 0.9954; 0.8401 0.9219 0.2608; 0.6793 0.5017 0.5082; 0.8295 0.7514 0.5084; 0.6741 0.6685 0.7464; 0.8407 0.9230 0.7428", "Lu": "0.1570 0.4084 0.2402; 0.9933 0.4938 0.9796; 0.1514 0.7578 0.0075; 0.1569 0.7557 0.4919; 0.3358 0.9946 0.0103; 0.5054 0.2540 0.0099; 0.3404 0.0009 0.4828; 0.3283 0.1632 0.7356; 0.5079 0.4151 0.7413; 0.3411 0.6732 0.2373; 0.3332 0.4927 0.4877; 0.3338 0.6716 0.7557; 0.6706 0.9993 0.9967; 0.8299 0.4100 0.2515; 0.8262 0.7570 0.9915; 0.6699 0.6687 0.2512", "N": "0.9972 0.0016 0.1874; 0.1649 0.2238 0.1856; 0.9916 0.1692 0.4370; 0.1368 0.4125 0.4467; 0.9997 0.0099 0.6877; 0.1412 0.2576 0.6857; 0.9993 0.1748 0.9379; 0.1848 0.4039 0.9461; 0.9919 0.5238 0.1856; 0.1488 0.7641 0.2241; 0.9752 0.6537 0.4482; 0.1431 0.9365 0.4379; 0.9965 0.4991 0.7055; 0.1465 0.7603 0.7038; 0.9926 0.6675 0.9208; 0.1505 0.9338 0.9337; 0.3386 0.0008 0.2324; 0.5052 0.2406 0.2219; 0.3283 0.1944 0.4507; 0.5295 0.4104 0.4453; 0.3335 0.9756 0.6952; 0.5203 0.2359 0.6764; 0.3259 0.1698 0.9436; 0.4953 0.4292 0.9456; 0.3501 0.4824 0.2008; 0.5108 0.7772 0.1746; 0.3551 0.6793 0.4496; 0.5308 0.9061 0.4420; 0.3145 0.4919 0.6934; 0.5221 0.7525 0.6873; 0.3377 0.6589 0.9755; 0.5026 0.8964 0.9227; 0.6744 0.0012 0.2101; 0.8331 0.2293 0.1808; 0.6758 0.1610 0.4460; 0.8321 0.4111 0.4625; 0.6728 0.9983 0.6903; 0.8336 0.2487 0.6905; 0.6782 0.1718 0.9233; 0.8063 0.4039 0.9343; 0.6507 0.4896 0.1792; 0.8478 0.7660 0.2013; 0.6731 0.6638 0.4587; 0.8395 0.9167 0.4490; 0.6885 0.5111 0.6888; 0.8334 0.7568 0.6955; 0.6507 0.6552 0.9335; 0.8533 0.9326 0.9240"}}, "run_times": ["one phase's search with PET-MAD, and its r²SCAN+rVV10 relaxations in our DFT code (96 atoms): 219 s on 4 vCPUs (AMD EPYC).", "one phase's search with PET-MAD, and its r²SCAN+rVV10 relaxations in our DFT code (96 atoms): 222 s on 8 vCPUs (Intel Xeon).", "one phase's r²SCAN+rVV10 relaxations in our DFT code as a clamped film, with starts and steps from PET-MAD (96 atoms): 199 s on 8 vCPUs (Intel Xeon).", "r²SCAN+rVV10 relaxations and responses to fields and strains, for 1 phase, in our DFT code (96 atoms): 656 s on 16 vCPUs (AMD EPYC).", "the phases relaxed again in r²SCAN, in our DFT code, with steps from PET-MAD (96 atoms): 65 s on 8 vCPUs (AMD EPYC).", "r²SCAN relaxations and responses to fields and strains, for 1 phase, in our DFT code (96 atoms): 512 s on 16 vCPUs (AMD EPYC).", "the phases relaxed again in PBEsol, in our DFT code, with steps from PET-MAD (96 atoms): 57 s on 8 vCPUs (AMD EPYC).", "PBEsol relaxations and responses to fields and strains, for 1 phase, in our DFT code (96 atoms): 406 s on 16 vCPUs (AMD EPYC).", "the phases relaxed again in LDA, in our DFT code, with steps from PET-MAD (96 atoms): 61 s on 8 vCPUs (AMD EPYC).", "LDA relaxations and responses to fields and strains, for 1 phase, in our DFT code (96 atoms): 269 s on 16 vCPUs (AMD EPYC).", "HSE06 single points in our DFT code, with a search for lower electronic states (96 atoms): 14 s on one H100."]}